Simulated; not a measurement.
{"formula": "Ca2Au4Zn5", "space_group": "Fmmm", "property": "Bader charges", "method": {"name": "r²SCAN, with Bader's analysis of the density", "program": "our DFT code", "known_error": "In our tests on over 100 crystals, our DFT code's and VASP's mean charges of an element differed by 0.01 e in the median, and by about 0.3 e at most, in perchlorates, where our DFT code's match a calculation with all the electrons."}, "notes": ["A Bader charge is not an oxidation state: in a salt it's usually smaller, and in an alloy it also counts how the atoms share the space.", "Our own script averages the atoms' charges, and gives any maximum of the density on a bond between two like atoms of a non-metal or metalloid to those atoms.", "Electrons between the atoms, as in an electride, count as an atom's unless the density has a maximum there.", "The values leave out spin–orbit coupling."], "values": {"mean_charges_e": {"Ca": 1.45, "Au": -0.96, "Zn": 0.19}, "mean_basin_volumes_Å3": {"Ca": 14.3, "Au": 25.1, "Zn": 16.6}}, "structure": {"cell": {"a": 5.402, "b": 9.261, "c": 16.976}, "sites": [["Ca", "8i", 0, 0, 0.3619], ["Au", "16m", 0, 0.1611, 0.1284], ["Zn", "4a", 0, 0, 0], ["Zn", "8e", 0.25, 0.25, 0], ["Zn", "8f", 0.25, 0.25, 0.25]], "relaxed_in": "r²SCAN", "starting_structure": "a calculated one from the Alexandria database"}, "ground_state": {"method": "r²SCAN", "program": "our DFT code", "energy_above_hull_meV_per_atom": 23, "magnetic_order": "none"}, "run_times": {"this_property": ["Our DFT code, r²SCAN single point with Bader charges (11 atoms, 396 k-points): 45 s on 4 vCPUs (AMD EPYC)."]}}